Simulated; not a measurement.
{"formula": "CuScSnTe3", "space_group": "Pnma", "property": "orbital make-up of the electronic states", "method": {"name": "r²SCAN+rVV10, with Löwdin's projections of the states", "program": "our DFT code", "known_error": "In our tests on 61 crystals, our DFT code and VASP agreed within 0.05 eV on a centre and 1 point on a share nine times in ten, but another choice of orbitals often changes a share by 10 to 60% of itself, and typically moves a centre by 0.1 eV, or by 0.3 for an early metal's d and 0.7 for a metal's p."}, "notes": ["Our DFT code projects the states on free atoms' orbitals, made orthogonal by Löwdin's method, and our own script averages over energy, so counts and shares are approximate.", "A shell's centre is the mean energy of the middle 80% of its filled states, over all its element's atoms, and its marks are the means around their 10% and 90% points. Its count includes its share of the bonds, so a formally empty shell has one too.", "Energies are from the valence-band top, and states are counted down to −12 eV, or −17 for Sc 3d, Sn 5s, Sn 5p, Te 5s and Te 5p. A shell may have gaps between its marks, so its centre is a mean and needn't be a level. Weight in a distant band can pull a mark far out, and the centre too.", "The shares of the highest filled and the lowest empty state are means over any states that are degenerate with them. Those within 0.3 eV can differ, since a flatter band nearby can outweigh that state.", "The rest of the states lies in shells that aren't named, such as most elements' outer s, or in no orbital, as between the atoms. Most metals' empty p shells aren't projected on, so their neighbours' counts and shares take in part of that weight.", "The d shell of Sc is wide enough to take in part of the neighbours' states, so its weight in the filled states can be too high.", "These states are calculated without spin–orbit coupling, which would split Sn 5p and Te 5p.", "The remaining notes are on the crystal's structure and ground state.", "r²SCAN+rVV10 puts Cu's and Ag's filled d levels too high, so such a compound's gap is typically 0.6 to 1.1 eV too narrow, and can close.", "With spin–orbit coupling a gap in r²SCAN+rVV10 is usually too narrow, so it needn't be nearer the real one than the gap without."], "caution": "The crystal's structure or ground state is in some doubt; see the notes after the results.", "structure": {"cell": {"a": 10.769, "b": 4.163, "c": 14.143}, "sites": [["Cu", "4c", 0.2445, 0.25, 0.2237], ["Sc", "4c", 0.0275, 0.25, 0.7413], ["Sn", "4c", 0.288, 0.25, 0.5041], ["Te", "4c", 0.0425, 0.25, 0.1157], ["Te", "4c", 0.27, 0.25, 0.8343], ["Te", "4c", 0.4208, 0.25, 0.104]], "relaxed_in": "r²SCAN+rVV10", "starting_structure": "a calculated one from the Open Quantum Materials Database"}, "values": {"filled_shells": {"Cu 3d": {"electrons_per_atom": 9.8, "centre_eV": -2.61, "lower_mark_eV": -3.7, "upper_mark_eV": -1.3}, "Sc 3d": {"electrons_per_atom": 1.8, "centre_eV": -2.47, "lower_mark_eV": null, "upper_mark_eV": -0.9}, "Sn 5s": {"electrons_per_atom": 1.9, "centre_eV": -6.44, "lower_mark_eV": -9.0, "upper_mark_eV": -1.8}, "Sn 5p": {"electrons_per_atom": 1.8, "centre_eV": null, "lower_mark_eV": null, "upper_mark_eV": -1.5}, "Te 5s": {"electrons_per_atom": 1.8, "centre_eV": -11.46, "lower_mark_eV": -12.2, "upper_mark_eV": -8.2}, "Te 5p": {"electrons_per_atom": 4.6, "centre_eV": -2.93, "lower_mark_eV": -5.3, "upper_mark_eV": -0.9}}, "shares_within_0.3_eV_of_the_valence_band_top_percent": {"Te 5p": 64, "Cu 3d": 16, "Sc 3d": 7, "Sn 5s": 6, "Sn 5p": 3, "Te 5s": 1, "the rest": 3}, "shares_within_0.3_eV_of_the_conduction_band_bottom_percent": {"Sn 5p": 39, "Sc 3d": 37, "Te 5p": 9, "Cu 3d": 2, "Te 5s": 1, "the rest": 11}, "shares_of_the_highest_filled_state_percent": {"Te 5p": 75, "Cu 3d": 22, "Sc 3d": 2, "the rest": 2}, "shares_of_the_lowest_empty_state_percent": {"Sn 5p": 41, "Sc 3d": 32, "Te 5p": 10, "Cu 3d": 2, "the rest": 15}}, "ground_state": {"method": "r²SCAN+rVV10", "program": "our DFT code", "energy_above_hull_meV_per_atom": 43, "magnetic_order": "none"}, "notes_on_the_results": {"notes": ["Part of Sn 5p lies far down, among the s bands, which pull its lower mark down to −11.1 eV, and can pull its centre too, which comes out at −4.30 eV, so neither is given as a value.", "Part of Sc 3d lies far down, among the s bands, which pull its lower mark down to −7.3 eV, so that isn't given as a value.", "The remaining notes are on the crystal's structure and ground state.", "The ground state's band edges weren't searched for again with spin–orbit coupling, so its gap with that may be too wide."]}, "run_times": {"this_property": ["Our DFT code, r²SCAN+rVV10 single point with density of states (24 atoms, 63 k-points, 312-point k-mesh for the density of states): 2.8 min on 16 vCPUs (Intel Xeon)."]}}